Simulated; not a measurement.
{"series": "A free film of a compound in the phase polar orthorhombic (Pca2₁) with (010) faces, 6 layers of cations thick, at its crystal's own lattice, with 3 × (H2O taken up) on each face of the cell", "what_changes": "the compound", "about": "These values are gathered from the members' own records, and the series may have further members that aren't given here. A pair of members is compared in the methods that have both. The methods disagree on it if two put it in opposite orders, each by more than any stated margin, and it's otherwise too close to tell if one is within that margin. Signs are counted likewise. A percentage is null where the mean size is within the margin. Agreement between methods doesn't show that they're right.", "quantities": [{"quantity": "the mean surface energy of its two faces, against free H2O at 0 K, in J/m²", "methods_and_checks": ["Single points, in VASP unless another code is named, on r²SCAN+rVV10 structures that the learned potential PET-MAD searched, at 0 K with static nuclei. One-shot HSE06 is HSE06's energy and levels on r²SCAN+rVV10's orbitals, without self-consistency. r²SCAN+rVV10's adsorption energies of water, with no vibrations, against 10 heats measured on oxides' powders: 39% off on average (our mark is 25%), and 10 are too large in size; the changes between them are 59% off (mark 50%), and 26 of 33 go the right way. This missed our marks. r²SCAN+rVV10's adsorption energies of water and ammonia, with no vibrations, against 6 from thermal desorption off single faces of TiO2 and MgO: 24% off on average (our mark is 25%), and 5 are too large in size; the changes between them are 40% off (mark 50%), and 6 of 6 go the right way. This met our marks. r²SCAN+rVV10's surface energies with water, against 7 measured on powders: 62% off on average (our mark is 25%), and 0 are too large in size; the changes between them are 92% off (mark 50%), and 13 of 17 go the right way. This missed our marks. A search with twice the effort, from another seed, found a lower form, by over 0.02 J/m², in 3 of 34 films with an ending or moved ions that keep their phase. The largest gain was 0.09 J/m², or 8% of their mean surface energy. The records give the forms so found, but a film with no such start may have missed as much."], "members": [{"member": "HfO2", "note": "The bare film that its change counts from is only metastable, 0.44 J/m² over one that has left the phase, in r²SCAN+rVV10. Some of its molecules are on no cation, and its levels depend on how those are turned, so they aren't compared.", "r²SCAN+rVV10": -0.552, "r²SCAN": -0.526, "PBEsol": -0.589, "LDA": -1.07, "one-shot HSE06": -0.332, "HSE06": -0.341}, {"member": "ZrO2", "note": "The bare film that its change counts from is only metastable, 0.37 J/m² over one that has left the phase, in r²SCAN+rVV10. Some of its molecules are on no cation, and its levels depend on how those are turned, so they aren't compared.", "r²SCAN+rVV10": -0.54, "r²SCAN": -0.509, "PBEsol": -0.564, "LDA": -1.021, "one-shot HSE06": -0.322, "HSE06": -0.331}, {"member": "Hf0.5Zr0.5O2", "note": "The bare film that its change counts from is only metastable, 0.40 J/m² over one that has left the phase, in r²SCAN+rVV10. Some of its molecules are on no cation, and its levels depend on how those are turned, so they aren't compared.", "r²SCAN+rVV10": -0.547, "r²SCAN": -0.518, "PBEsol": -0.577, "LDA": -1.046, "one-shot HSE06": -0.329, "HSE06": -0.338}], "agreement": {"margin": 0.02, "all methods": {"on_each_member's_sign": {"agree": 3, "disagree": 0}, "on_each_pair's_order": {"agree": 0, "disagree": 0, "too_close_to_tell": 3}}, "r²SCAN against r²SCAN+rVV10": {"on_each_member's_sign": {"agree": 3, "disagree": 0}, "on_each_pair's_order": {"agree": 0, "disagree": 0, "too_close_to_tell": 3}, "mean_difference": 0.0287, "mean_absolute_difference_as_percent_of_the_mean_size": 5.2, "mean_absolute_difference_in_changes_between_members_as_percent_of_their_mean_size": null}, "PBEsol against r²SCAN+rVV10": {"on_each_member's_sign": {"agree": 3, "disagree": 0}, "on_each_pair's_order": {"agree": 0, "disagree": 0, "too_close_to_tell": 3}, "mean_difference": -0.0303, "mean_absolute_difference_as_percent_of_the_mean_size": 5.6, "mean_absolute_difference_in_changes_between_members_as_percent_of_their_mean_size": null}, "LDA against r²SCAN+rVV10": {"on_each_member's_sign": {"agree": 3, "disagree": 0}, "on_each_pair's_order": {"agree": 0, "disagree": 0, "too_close_to_tell": 3}, "mean_difference": -0.499, "mean_absolute_difference_as_percent_of_the_mean_size": 91.4, "mean_absolute_difference_in_changes_between_members_as_percent_of_their_mean_size": null}, "one-shot HSE06 against r²SCAN+rVV10": {"on_each_member's_sign": {"agree": 3, "disagree": 0}, "on_each_pair's_order": {"agree": 0, "disagree": 0, "too_close_to_tell": 3}, "mean_difference": 0.219, "mean_absolute_difference_as_percent_of_the_mean_size": 40.0, "mean_absolute_difference_in_changes_between_members_as_percent_of_their_mean_size": null}, "HSE06 against r²SCAN+rVV10": {"on_each_member's_sign": {"agree": 3, "disagree": 0}, "on_each_pair's_order": {"agree": 0, "disagree": 0, "too_close_to_tell": 3}, "mean_difference": 0.21, "mean_absolute_difference_as_percent_of_the_mean_size": 38.4, "mean_absolute_difference_in_changes_between_members_as_percent_of_their_mean_size": null}}}, {"quantity": "the film's energy over the compound's usual crystal, against free H2O at 0 K, in meV per cation", "methods_and_checks": ["Single points, in VASP unless another code is named, on r²SCAN+rVV10 structures that the learned potential PET-MAD searched, at 0 K with static nuclei. One-shot HSE06 is HSE06's energy and levels on r²SCAN+rVV10's orbitals, without self-consistency. r²SCAN+rVV10's adsorption energies of water, with no vibrations, against 10 heats measured on oxides' powders: 39% off on average (our mark is 25%), and 10 are too large in size; the changes between them are 59% off (mark 50%), and 26 of 33 go the right way. This missed our marks. r²SCAN+rVV10's adsorption energies of water and ammonia, with no vibrations, against 6 from thermal desorption off single faces of TiO2 and MgO: 24% off on average (our mark is 25%), and 5 are too large in size; the changes between them are 40% off (mark 50%), and 6 of 6 go the right way. This met our marks. r²SCAN+rVV10's surface energies with water, against 7 measured on powders: 62% off on average (our mark is 25%), and 0 are too large in size; the changes between them are 92% off (mark 50%), and 13 of 17 go the right way. This missed our marks. A search with twice the effort, from another seed, found a lower form, by over 0.02 J/m², in 3 of 34 films with an ending or moved ions that keep their phase. The largest gain was 0.09 J/m², or 8% of their mean surface energy. The records give the forms so found, but a film with no such start may have missed as much."], "members": [{"member": "HfO2", "note": "The bare film that its change counts from is only metastable, 0.44 J/m² over one that has left the phase, in r²SCAN+rVV10. Some of its molecules are on no cation, and its levels depend on how those are turned, so they aren't compared.", "r²SCAN+rVV10": -106.5, "r²SCAN": -82.3, "PBEsol": -101.2, "LDA": -244.3, "one-shot HSE06": -19.2, "HSE06": -21.0}, {"member": "ZrO2", "note": "The bare film that its change counts from is only metastable, 0.37 J/m² over one that has left the phase, in r²SCAN+rVV10. Some of its molecules are on no cation, and its levels depend on how those are turned, so they aren't compared.", "r²SCAN+rVV10": -115.8, "r²SCAN": -92.0, "PBEsol": -105.1, "LDA": -244.7, "one-shot HSE06": -27.6, "HSE06": -29.7}, {"member": "Hf0.5Zr0.5O2", "note": "The bare film that its change counts from is only metastable, 0.40 J/m² over one that has left the phase, in r²SCAN+rVV10. Some of its molecules are on no cation, and its levels depend on how those are turned, so they aren't compared.", "r²SCAN+rVV10": -112.5, "r²SCAN": -88.5, "PBEsol": -104.3, "LDA": -245.8, "one-shot HSE06": -24.8, "HSE06": -26.8}], "agreement": {"margin": 3.0, "all methods": {"on_each_member's_sign": {"agree": 3, "disagree": 0}, "on_each_pair's_order": {"agree": 0, "disagree": 0, "too_close_to_tell": 3}}, "r²SCAN against r²SCAN+rVV10": {"on_each_member's_sign": {"agree": 3, "disagree": 0}, "on_each_pair's_order": {"agree": 3, "disagree": 0}, "mean_difference": 24.0, "mean_absolute_difference_as_percent_of_the_mean_size": 21.5, "mean_absolute_difference_in_changes_between_members_as_percent_of_their_mean_size": 4.3}, "PBEsol against r²SCAN+rVV10": {"on_each_member's_sign": {"agree": 3, "disagree": 0}, "on_each_pair's_order": {"agree": 2, "disagree": 0, "too_close_to_tell": 1}, "mean_difference": 8.07, "mean_absolute_difference_as_percent_of_the_mean_size": 7.2, "mean_absolute_difference_in_changes_between_members_as_percent_of_their_mean_size": 58.1}, "LDA against r²SCAN+rVV10": {"on_each_member's_sign": {"agree": 3, "disagree": 0}, "on_each_pair's_order": {"agree": 0, "disagree": 0, "too_close_to_tell": 3}, "mean_difference": -133.0, "mean_absolute_difference_as_percent_of_the_mean_size": 119.5, "mean_absolute_difference_in_changes_between_members_as_percent_of_their_mean_size": 95.7}, "one-shot HSE06 against r²SCAN+rVV10": {"on_each_member's_sign": {"agree": 3, "disagree": 0}, "on_each_pair's_order": {"agree": 2, "disagree": 0, "too_close_to_tell": 1}, "mean_difference": 87.7, "mean_absolute_difference_as_percent_of_the_mean_size": 78.6, "mean_absolute_difference_in_changes_between_members_as_percent_of_their_mean_size": 9.7}, "HSE06 against r²SCAN+rVV10": {"on_each_member's_sign": {"agree": 3, "disagree": 0}, "on_each_pair's_order": {"agree": 2, "disagree": 0, "too_close_to_tell": 1}, "mean_difference": 85.8, "mean_absolute_difference_as_percent_of_the_mean_size": 76.9, "mean_absolute_difference_in_changes_between_members_as_percent_of_their_mean_size": 6.5}}}, {"quantity": "the energy of the change from the bare film, against free H2O at 0 K, in eV for each (H2O taken up)", "methods_and_checks": ["Single points, in VASP unless another code is named, on r²SCAN+rVV10 structures that the learned potential PET-MAD searched, at 0 K with static nuclei. One-shot HSE06 is HSE06's energy and levels on r²SCAN+rVV10's orbitals, without self-consistency. r²SCAN+rVV10's adsorption energies of water, with no vibrations, against 10 heats measured on oxides' powders: 39% off on average (our mark is 25%), and 10 are too large in size; the changes between them are 59% off (mark 50%), and 26 of 33 go the right way. This missed our marks. r²SCAN+rVV10's adsorption energies of water and ammonia, with no vibrations, against 6 from thermal desorption off single faces of TiO2 and MgO: 24% off on average (our mark is 25%), and 5 are too large in size; the changes between them are 40% off (mark 50%), and 6 of 6 go the right way. This met our marks. r²SCAN+rVV10's surface energies with water, against 7 measured on powders: 62% off on average (our mark is 25%), and 0 are too large in size; the changes between them are 92% off (mark 50%), and 13 of 17 go the right way. This missed our marks. A search with twice the effort, from another seed, found a lower form, by over 0.02 J/m², in 3 of 34 films with an ending or moved ions that keep their phase. The largest gain was 0.09 J/m², or 8% of their mean surface energy. The records give the forms so found, but a film with no such start may have missed as much."], "members": [{"member": "HfO2", "note": "The bare film that its change counts from is only metastable, 0.44 J/m² over one that has left the phase, in r²SCAN+rVV10. Some of its molecules are on no cation, and its levels depend on how those are turned, so they aren't compared.", "r²SCAN+rVV10": -1.578, "r²SCAN": -1.427, "PBEsol": -1.371, "LDA": -1.753, "one-shot HSE06": -1.241, "HSE06": -1.243}, {"member": "ZrO2", "note": "The bare film that its change counts from is only metastable, 0.37 J/m² over one that has left the phase, in r²SCAN+rVV10. Some of its molecules are on no cation, and its levels depend on how those are turned, so they aren't compared.", "r²SCAN+rVV10": -1.469, "r²SCAN": -1.323, "PBEsol": -1.268, "LDA": -1.646, "one-shot HSE06": -1.155, "HSE06": -1.158}, {"member": "Hf0.5Zr0.5O2", "note": "The bare film that its change counts from is only metastable, 0.40 J/m² over one that has left the phase, in r²SCAN+rVV10. Some of its molecules are on no cation, and its levels depend on how those are turned, so they aren't compared.", "r²SCAN+rVV10": -1.519, "r²SCAN": -1.37, "PBEsol": -1.317, "LDA": -1.697, "one-shot HSE06": -1.195, "HSE06": -1.197}], "agreement": {"margin": 0.03, "all methods": {"on_each_member's_sign": {"agree": 3, "disagree": 0}, "on_each_pair's_order": {"agree": 3, "disagree": 0}}, "r²SCAN against r²SCAN+rVV10": {"on_each_member's_sign": {"agree": 3, "disagree": 0}, "on_each_pair's_order": {"agree": 3, "disagree": 0}, "mean_difference": 0.149, "mean_absolute_difference_as_percent_of_the_mean_size": 9.8, "mean_absolute_difference_in_changes_between_members_as_percent_of_their_mean_size": 4.6}, "PBEsol against r²SCAN+rVV10": {"on_each_member's_sign": {"agree": 3, "disagree": 0}, "on_each_pair's_order": {"agree": 3, "disagree": 0}, "mean_difference": 0.203, "mean_absolute_difference_as_percent_of_the_mean_size": 13.4, "mean_absolute_difference_in_changes_between_members_as_percent_of_their_mean_size": 5.5}, "LDA against r²SCAN+rVV10": {"on_each_member's_sign": {"agree": 3, "disagree": 0}, "on_each_pair's_order": {"agree": 3, "disagree": 0}, "mean_difference": -0.177, "mean_absolute_difference_as_percent_of_the_mean_size": 11.6, "mean_absolute_difference_in_changes_between_members_as_percent_of_their_mean_size": 2.8}, "one-shot HSE06 against r²SCAN+rVV10": {"on_each_member's_sign": {"agree": 3, "disagree": 0}, "on_each_pair's_order": {"agree": 3, "disagree": 0}, "mean_difference": 0.325, "mean_absolute_difference_as_percent_of_the_mean_size": 21.4, "mean_absolute_difference_in_changes_between_members_as_percent_of_their_mean_size": 21.1}, "HSE06 against r²SCAN+rVV10": {"on_each_member's_sign": {"agree": 3, "disagree": 0}, "on_each_pair's_order": {"agree": 3, "disagree": 0}, "mean_difference": 0.323, "mean_absolute_difference_as_percent_of_the_mean_size": 21.2, "mean_absolute_difference_in_changes_between_members_as_percent_of_their_mean_size": 22.0}}}, {"quantity": "the mean surface stress, in N/m", "methods_and_checks": ["Single points, in VASP unless another code is named, on r²SCAN+rVV10 structures that the learned potential PET-MAD searched, at 0 K with static nuclei. One-shot HSE06 is HSE06's energy and levels on r²SCAN+rVV10's orbitals, without self-consistency. It hasn't been checked against measurements. A search with twice the effort, from another seed, found a lower form, by over 0.02 J/m², in 3 of 34 films with an ending or moved ions that keep their phase. The largest gain was 0.09 J/m², or 8% of their mean surface energy. The records give the forms so found, but a film with no such start may have missed as much."], "members": [{"member": "HfO2", "note": "The bare film that its change counts from is only metastable, 0.44 J/m² over one that has left the phase, in r²SCAN+rVV10. Some of its molecules are on no cation, and its levels depend on how those are turned, so they aren't compared.", "r²SCAN+rVV10": -1.3}, {"member": "ZrO2", "note": "The bare film that its change counts from is only metastable, 0.37 J/m² over one that has left the phase, in r²SCAN+rVV10. Some of its molecules are on no cation, and its levels depend on how those are turned, so they aren't compared.", "r²SCAN+rVV10": -0.89}, {"member": "Hf0.5Zr0.5O2", "note": "The bare film that its change counts from is only metastable, 0.40 J/m² over one that has left the phase, in r²SCAN+rVV10. Some of its molecules are on no cation, and its levels depend on how those are turned, so they aren't compared.", "r²SCAN+rVV10": -1.11}]}, {"quantity": "the polar shift in the film's middle, as a percentage of the crystal's", "methods_and_checks": ["Single points, in VASP unless another code is named, on r²SCAN+rVV10 structures that the learned potential PET-MAD searched, at 0 K with static nuclei. One-shot HSE06 is HSE06's energy and levels on r²SCAN+rVV10's orbitals, without self-consistency. It hasn't been checked against measurements. A search with twice the effort, from another seed, found a lower form, by over 0.02 J/m², in 3 of 34 films with an ending or moved ions that keep their phase. The largest gain was 0.09 J/m², or 8% of their mean surface energy. The records give the forms so found, but a film with no such start may have missed as much. With hydrogen on the faces, the levels depend on which of several nearly tied arrangements is lowest. In 33 of our first 94 watered films with several forms, those within 0.1 eV of each other differed by over 0.5 eV in the vacuum's step, and by up to 1.9 eV, or 30% of an ionisation energy."], "members": [{"member": "HfO2", "note": "The bare film that its change counts from is only metastable, 0.44 J/m² over one that has left the phase, in r²SCAN+rVV10. Some of its molecules are on no cation, and its levels depend on how those are turned, so they aren't compared.", "r²SCAN+rVV10": 104.0}, {"member": "ZrO2", "note": "The bare film that its change counts from is only metastable, 0.37 J/m² over one that has left the phase, in r²SCAN+rVV10. Some of its molecules are on no cation, and its levels depend on how those are turned, so they aren't compared.", "r²SCAN+rVV10": 106.0}, {"member": "Hf0.5Zr0.5O2", "note": "The bare film that its change counts from is only metastable, 0.40 J/m² over one that has left the phase, in r²SCAN+rVV10. Some of its molecules are on no cation, and its levels depend on how those are turned, so they aren't compared.", "r²SCAN+rVV10": 105.0}]}]}